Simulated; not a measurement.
{"formula": "Y12Co5Al", "space_group": "Immm", "property": "relaxed structure and formation energy", "method": {"name": "r²SCAN", "program": "dft", "known_error": "On magnetic metals in our tests, it missed measured formation enthalpies by 0.08 eV per atom and volumes by 2% on average. Its competing phases and elements may have used any of our builds. Put on one zero, their energies agreed within 0.13 meV per atom in nine of ten, but about one magnetic run in fifty ended in another state."}, "notes": ["A learned potential took the relaxation's first steps, and DFT finished it. No distortion of lower symmetry was looked for, except any that an order of spins or orbitals brings, so the crystal may be unstable against one.", "The hull is built from a list of measured and predicted phases of these elements, in the same method. Most of those were relaxed by a learned potential and then loosely by DFT, which in a few left the potential's cell as it was.", "In our tests the cohesive energies of 22 transition metals missed by 0.4 eV per atom on average, and a compound carries its elements' errors in proportion.", "The states at the Fermi level are averaged over about 0.1 eV.", "A label such as Y1 counts that element's sites, in the structure's order.", "The formation energy is relative to hcp Y (ferromagnetic in r²SCAN, unlike the real metal; the moments lower that metal by about 40 meV per Y atom), ferromagnetic fcc Co (lower in r²SCAN than its usual form) and fcc Al.", "Our list of phases has no other structure of this formula, so none was compared.", "r²SCAN puts the magnetic metals Cr, Fe and Co too low in energy beside many of their compounds, so one that has been made can seem unstable, most of all where that element is among its competing phases. In our tests, the formation energies of CoSb, Co₂P, Zr₂Co, HfCo₂, FeGe, FeSi and Cr₃Si lay about 0.1 to 0.2 eV per atom above measured ones, but those of Pt's alloys with Cr or Fe (CrPt₃, FePt, FePt₃ and Fe₃Pt) lay about as far below.", "r²SCAN can give a metal moments that are too large, or that the real one lacks, and can choose the wrong order."], "values": {"formation_energy_eV_per_atom": -0.128, "energy_above_hull_meV_per_atom": 0, "cohesive_energy_eV_per_atom": 4.39, "band_gap_eV": 0.0, "states_at_fermi_level_per_eV_per_atom": 0.66, "unenhanced_sommerfeld_coefficient_mJ_per_K2_per_mol_of_atoms": 1.56, "density_g_per_cm3": 5.19, "volume_Å3_per_atom": 24.66, "magnetic_order": "antiferromagnetic", "kind_of_order_is_decided_in_this_method": true, "net_moment_μB_per_formula_unit": 0.0, "dimensions_of_bonding": 3, "is_polar": false, "nearest_neighbours_Å": {"Co–Co": 2.15, "Y–Co": 2.79, "Y–Al": 3.35}, "neighbours": {"Y1": "3 Co (1 at 2.80 and 2 at 2.85 Å), 1 Al at 3.35 Å and 9 Y at 3.48 to 3.62 Å", "Y2": "3 Co (1 at 2.79, 1 at 2.84 and 1 at 3.38 Å, the nearest two 80° apart), 1 Al at 3.36 Å and 9 Y at 3.46 to 3.71 Å", "Y3": "4 Co (2 at 2.87, 1 at 3.22 and 1 at 3.30 Å, the nearest two 44° apart), 9 Y at 3.46 to 3.63 Å and 1 Al at 3.62 Å", "Co1": "8 Y (4 at 2.84 and 4 at 3.22 Å)", "Co2 and Co3": "1 Co at 2.15 to 2.25 Å and 8 Y (6 at 2.79 to 2.87 and 2 at 3.30 to 3.38 Å)", "Al": "12 Y (4 at 3.35, 4 at 3.36 and 4 at 3.62 Å) [icosahedron]"}, "lowest_mixture_of_other_formulas": [{"formula": "YCo", "space_group": "R-3m", "share_of_atoms": 0.518, "formation_energy_eV_per_atom": -0.116, "structure_is_from": "the Materials Project"}, {"formula": "Y", "share_of_atoms": 0.259}, {"formula": "Y8CoAl3", "space_group": "P6_3mc", "share_of_atoms": 0.222, "formation_energy_eV_per_atom": -0.295, "structure_is_by_analogy": true}], "energy_above_that_mixture_meV_per_atom": -2}, "structure": {"cell": {"a": 9.521, "b": 9.422, "c": 9.897}, "sites": [["Y", "8l", 0, 0.2994, 0.3172], ["Y", "8m", 0.195, 0, 0.2172], ["Y", "8n", 0.1833, 0.2872, 0], ["Co", "2a", 0, 0, 0], ["Co", "4e", 0.3819, 0, 0], ["Co", "4j", 0.5, 0, 0.3912], ["Al", "2c", 0.5, 0.5, 0]], "relaxed_in": "r²SCAN", "before_relaxation": {"source": "a calculated one from the Alexandria database", "space_group": "Immm", "cell": {"a": 9.43, "b": 9.431, "c": 9.851}, "sites": [["Y", "8l", 0, 0.3028, 0.3152], ["Y", "8m", 0.1919, 0, 0.2116], ["Y", "8n", 0.187, 0.2921, 0], ["Co", "2a", 0, 0, 0], ["Co", "4e", 0.3796, 0, 0], ["Co", "4j", 0.5, 0, 0.3882], ["Al", "2c", 0.5, 0.5, 0]]}}, "notes_on_the_results": {"notes": ["The relaxed crystal is itself among the listed phases, one from Alexandria."]}, "run_times": {"relaxation_and_ground_state": ["The learned potential PET-OMat, first guess at the structure, which DFT may not use (18 atoms): 9 s on 4 vCPUs (Intel Xeon).", "r²SCAN single point, 2 runs (18 atoms): 29 s (96 k-points, light settings) and 41 s (3×3×3 k-mesh, spin-polarised) on 4 vCPUs (AMD EPYC).", "r²SCAN single point, 22 runs (spin-polarised): from 17 s (18 atoms, 96 k-points, light settings) to 70 s (36 atoms, 108 k-points) on 16 vCPUs (AMD EPYC), summing to 14 min.", "r²SCAN relaxation, 2 runs (spin-polarised): 56 s (18 atoms, 96 k-points, 7 steps) and 59 s (36 atoms, 54 k-points, 4 steps) on 16 vCPUs (AMD EPYC).", "r²SCAN single point, 4 runs (36 atoms, spin-polarised, light settings): from 2.1 min (48 k-points) to 3.0 min (64 k-points) on 16 vCPUs (AMD EPYC), summing to 9.4 min.", "r²SCAN single point with band energies (36 atoms, 108 k-points, bands at 84 k-points, spin-polarised): 2.5 min on 16 vCPUs (AMD EPYC).", "Together these used 7.6 vCPU-hours."]}}